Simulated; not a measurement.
{"formula": "KVCl3", "space_group": "P6_3/mmc", "property": "magnetocrystalline anisotropy and orbital moments", "method": {"name": "r²SCAN with spin–orbit coupling, in the projected form, by second variation, without the spins' canting", "program": "dft", "known_error": "On insulators with first-row d³ or high-spin d⁵ ions in our tests, it missed the measured anisotropy by up to 0.35 meV per magnetic atom. On eight of those in the DFT code, second variation missed by up to 0.13 meV, which was half of that crystal's measured value, and gave the wrong sign for one with a tiny anisotropy. r²SCAN has no unique form for spins that can tilt. On 60 random magnets with small cells, in the DFT code but with older PAW data and coarser k-meshes, the spin–orbit part in its multicollinear form, which we trust less, differed from the projected form's by a median of 21%, and had the other sign for 6."}, "notes": ["These values belong to the calculated collinear order, which may well not be the real one, and another order would have others.", "Spin–orbit coupling is added to the collinear state by second variation. In r²SCAN the spin moments within atomic spheres are V ±2.38 μB. This calculation leaves out the U, so its moments and gap differ from the ground state's. Without spin–orbit coupling, and on a rough k-mesh, the gap is about 2.7 eV.", "The anisotropy is for 0 K, and includes the dipolar energy. We haven't tested the orbital moments against measurements.", "The remaining notes are on the crystal's structure and ground state.", "In our tests on five chlorides and bromides, the gap in r²SCAN with a U was up to 1.5 eV too narrow.", "r²SCAN+U+rVV10 can choose the wrong magnetic order, or give one to a crystal that really has none."], "caution": "The crystal's structure or ground state is in some doubt; see the notes after the results.", "structure": {"cell": {"a": 6.886, "c": 5.927}, "sites": [["K", "2c", "1/3", "2/3", 0.25], ["V", "2a", 0, 0, 0], ["Cl", "6h", 0.8339, 0.6678, 0.25]], "relaxed_in": "r²SCAN+U+rVV10 (U = 1 eV on V)", "starting_structure": "a calculated one from the Materials Project"}, "values": {"anisotropy_constant_MJ_per_m3": -0.064, "anisotropy_energy_meV_per_magnetic_atom": -0.049, "easy_plane_at_right_angles_to": "c", "direction_is_clear_of_the_known_error": false, "orbital_moments_μB": {"spins along c": {"V": -0.022}, "spins along b": {"V": -0.02}}}, "ground_state": {"method": "r²SCAN+U+rVV10", "program": "dft", "energy_above_hull_meV_per_atom": 11, "magnetic_order": "antiferromagnetic"}, "notes_on_the_results": {"notes": ["In the calculated order, spins are opposed in all of the V–V pairs at 2.96 Å. The real crystal's pattern can be another.", "The spins come out lying in the plane at right angles to c. Along c they cost 0.049 meV per magnetic atom more, so K = −0.064 MJ/m³. K is less than semilocal functionals usually miss by in an insulator, so which direction is easier isn't settled. The order has less symmetry than the crystal, and this is for the domain whose spins are reversed by the shortest step along [110] and kept by that along b.", "In meV per magnetic atom, the energy along b less that along c is made of −0.008 from spin–orbit coupling in second variation and −0.041 from the dipolar fields between the atoms (without a sample's shape). Half the change in each element's spin–orbit energy is K +0.000, V −0.003, Cl −0.005. That splits what two elements cause together equally between them, and would add up to the first part if second order were exact.", "Orbital moments are means over a site's atoms, projected on orthogonalised (Löwdin) atomic orbitals, in second variation, and positive where parallel to the atom's spin.", "The dipolar part is summed over the spin density of the run without spin–orbit coupling. It leaves out each atom's field on itself, taking an atom to be all the points that lie nearest to it. With touching spheres as the atoms, it would be −0.043 meV per magnetic atom, in place of −0.041.", "In its projected form, r²SCAN sees the spin density only along the direction that is being tested, so a tilt of the spins away from that direction has no exchange field. Symmetry lets the spins cant when they lie along some of these directions. The projected form leaves out the energy of that canting, which can exceed the whole anisotropy, and reverse its sign. Second variation in the multicollinear form, which includes canting but can also give an ion a false anisotropy, above all one of spin ½, would make the whole energy along b less that along c −0.064 meV per magnetic atom, in place of −0.049.", "The finest k-mesh has 192 points, with a smearing of 0.05 eV. The directions are compared by their free energies at that smearing. The PAW data and the cutoff, of 429 eV, are the defaults of the DFT code.", "The remaining notes are on the crystal's structure and ground state.", "The crystal lies 11 meV per atom above another structure of this formula, one built by analogy with a form of KMnCl₃, in space group Pnma."]}, "run_times": {"this_property": ["r²SCAN single point (20 atoms, 24 k-points, spin-polarised): 10 s on 4 vCPUs (Intel Xeon).", "NumPy and SciPy, dipolar sum over the spin density: 10 s on 4 vCPUs (Intel Xeon).", "r²SCAN single point with force-theorem magnetic anisotropy, continued from the converged state, 3 runs (20 atoms, 24 k-points, spin-polarised): from 36 s to 2.1 min (192-point k-mesh for the non-self-consistent bands) on 4 vCPUs (Intel Xeon), summing to 4.3 min.", "Together these used 19 vCPU-minutes."]}}